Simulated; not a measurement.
{"material": "amorphous SiO₂/largely crystalline HfO₂ with an oxide layer of Sm, at 10.9×10¹⁴ cations/cm²", "family": "thinner and thicker dipole layers between amorphous silica and largely crystalline hafnia", "design": {"dopant": "Sm", "codopant": null, "share": 50, "cations": 12}, "added_cations_1e14_per_cm2": {"Sm": 10.88}, "method": "Learned potentials made this structure. NEP89 quenched the two films, and PET-MAD relaxed them, and then, with every mass set to 25 u, melted the middle of the stack at 5000 K, held it at 3200 K for 4.5 ps, cooled it to 1400 K in 9 ps and then to 100 K, and relaxed it. r²SCAN in our DFT code at 500 eV (PAW, Γ point, dipole correction) then relaxed it for up to 12 steps, towards 0.12 eV/Å. Atoms tagged 0 stayed where the potentials put them, and those tagged 2 moved as one body. The undoped stacks' and crystalline oxides' values were calculated beforehand in our DFT code, with the same PAW files. A threshold shift is the vacuum step of a blank, which is the same stack with a layer of HfO₂, less this stack's. The learned potential is poor for open 4f shells, so it melted Y in place of Sm, and only the DFT relaxation tells the two apart. There Sm is trivalent, with its 4f electrons held in the core, so their levels are left out of the gap. The blank's layer has as many cations as this one. What HSE06 adds to the blank is taken from a blank with eight. No cell was tested for whether bonds still join the silica to the hafnia.", "check_against_measurements": "At this dose the method failed its check. With La, Al and Y, mean shifts from the blank were 0.37 V off, where predicting no shift gives 0.29, though the three came out in the measured order. From the stack with no layer, which wasn't the check's zero, they were 0.20 V off. The measured values were interpolated or scaled from other doses, and the other elements and quantities are unchecked at this one. No measured shift was compared for Sm.", "limits": "There is no silicon channel, gate metal or fixed charge, and the layer was put at the interface by hand. The potentials have no explicit long-range electrostatics. PET-MAD's energies favour large dipoles more than r²SCAN's do, so it probably exaggerates differences between layers. The slab's free faces can set its gap. The melt's height is fixed by an assumed volume for each oxide, which the added thickness mostly repeats.", "note": "This is one small glass. Its step scatters from glass to glass by 0.6 to 1.2 V, depending on the layer, so only the mean of many is a prediction. A state's shares are as our DFT code divides it among the atoms, and another division would give other shares.", "caution": "Some of these results are doubtful; see the notes after them.", "zero_of_the_shifts": "The blank only adds HfO₂ to HfO₂, which should shift nothing, yet its vacuum step lies 0.41 ± 0.05 V from that of the stack with no layer, for an unknown cause. So the zero of these shifts is unsure by about that much, and those from the blank were mostly more negative than the measured ones.", "threshold_shift_of_all_cells_V": {"mean": -0.687, "standard_error": 0.083, "cells": 125, "mean_from_the_stack_with_no_layer": -0.275}, "r2SCAN": {"vacuum_step_hafnia_less_silica_eV": -2.005, "slab_gap_eV": 3.597, "highest_filled_state_shares": {"O": 0.93, "Si": 0.03, "Hf": 0.0, "Sm": 0.04}, "lowest_empty_state_shares": {"O": 0.38, "Si": 0.0, "Hf": 0.62, "Sm": 0.0}, "threshold_shift_V": 0.291, "largest_force_left_eV_per_angstrom": 0.391, "dopants": {"Sm": {"effective_coordination_number": 5.17, "oxygen_bond_angstrom": 2.314, "share_of_its_oxygens_on_Si": 0.55, "share_of_its_oxygens_on_Hf": 0.4}}, "Si_O_Si_bridges": 38, "oxygens_on_one_Si": 20, "O_O_bonds": 0}, "structure_from_the_learned_potentials": {"cell_angstrom": [10.5, 10.5, 31.0], "elements": "O Si Si O O Si Si O O Si O O O O O O Si Si O O O O O Si O O O O O Si O O Si Si Si O O O O O Si O Si O O Si O Si O O O O O O Si Si Si O Si O Si O O O O O Si Si Si O O O O O O O Hf O O Hf Hf O Hf O Hf O O Hf O O O Hf O O Hf O Hf O O Hf O O O O Hf O O O Hf Hf O O O Hf O Hf O Hf O O O Hf O Hf O Hf O O O Hf O O Hf O O Hf O Hf O O O Hf O O O O Sm Sm Sm O Sm O O O O O Sm O O O Sm O Sm Sm O Sm Sm O O O O Sm Sm O", "tags": "011101101001001000001100111100000101100011010011010001100011010011011000122121121211212112122221111211222212211222212111211221121211122122112122111111111111111111111111111111", "positions_angstrom": [[3.617, 1.126, 7.525], [10.304, 0.47, 12.06], [6.738, 0.633, 11.273], [7.387, 0.645, 9.796], [2.63, 7.328, 5.698], [9.205, 6.334, 16.428], [3.641, 0.208, 10.766], [6.095, 4.151, 5.935], [4.148, 6.56, 13.633], [1.507, 3.139, 6.321], [9.418, 0.23, 6.152], [1.738, 8.005, 10.16], [2.141, 4.634, 6.082], [0.182, 6.115, 6.144], [5.881, 3.14, 10.418], [10.441, 2.784, 5.988], [6.279, 2.517, 6.125], [1.749, 6.162, 6.474], [7.219, 9.412, 7.004], [8.988, 1.961, 8.075], [2.884, 10.174, 12.039], [0.034, 9.379, 11.799], [2.459, 2.173, 5.424], [8.832, 9.543, 7.104], [5.453, 5.343, 11.493], [3.9, 9.404, 9.813], [6.903, 6.716, 13.091], [4.926, 8.629, 15.606], [9.32, 8.074, 6.708], [2.61, 7.685, 8.794], [4.846, 8.746, 6.465], [6.202, 2.205, 7.724], [6.778, 5.261, 6.926], [5.372, 6.541, 12.585], [9.443, 6.507, 7.08], [9.838, 1.137, 10.597], [8.578, 4.889, 10.9], [1.699, 2.822, 7.916], [9.465, 6.393, 8.711], [7.808, 2.2, 5.674], [4.303, 10.098, 15.998], [4.982, 7.852, 11.577], [3.26, 8.761, 6.241], [3.055, 10.25, 15.006], [5.09, 1.649, 5.409], [9.194, 1.832, 6.45], [2.833, 1.442, 9.961], [0.832, 7.964, 11.488], [9.324, 9.931, 8.603], [0.608, 4.889, 10.223], [3.969, 6.852, 9.107], [2.619, 8.9, 7.719], [6.53, 4.688, 8.425], [9.976, 7.045, 11.28], [4.918, 3.791, 11.657], [3.077, 2.262, 8.552], [6.088, 8.315, 7.371], [6.265, 6.781, 6.881], [9.754, 5.73, 10.204], [0.927, 1.506, 12.541], [3.602, 1.123, 5.894], [5.568, 3.386, 13.065], [8.343, 5.433, 6.581], [1.749, 6.509, 8.082], [7.41, 1.798, 12.159], [5.124, 0.736, 11.163], [5.746, 3.326, 8.802], [8.905, 0.844, 9.278], [4.774, 8.034, 9.981], [5.972, 8.356, 9.004], [3.092, 10.142, 5.391], [4.138, 3.494, 8.652], [4.622, 3.805, 19.536], [0.372, 7.97, 23.585], [0.421, 9.721, 25.54], [4.323, 2.844, 21.818], [1.786, 9.719, 24.065], [3.85, 8.413, 20.618], [0.274, 2.217, 16.524], [7.035, 2.712, 24.084], [0.303, 7.892, 21.428], [5.624, 0.967, 23.595], [8.282, 2.687, 19.99], [4.135, 0.91, 20.091], [9.627, 4.464, 25.176], [7.111, 9.95, 18.006], [8.479, 9.717, 25.605], [0.35, 4.41, 21.352], [10.068, 3.679, 19.395], [8.147, 4.462, 23.797], [6.85, 6.214, 21.934], [7.035, 6.214, 24.083], [3.222, 9.717, 25.6], [8.481, 6.217, 25.605], [1.786, 2.718, 24.063], [6.504, 9.746, 21.784], [5.543, 7.791, 21.47], [8.254, 2.877, 14.554], [5.579, 0.672, 15.767], [7.038, 9.714, 24.079], [1.425, 7.91, 19.745], [2.074, 4.821, 16.496], [5.665, 2.713, 25.556], [5.62, 4.462, 23.597], [1.785, 6.219, 24.065], [2.901, 7.97, 23.781], [9.105, 8.496, 20.571], [8.15, 7.964, 23.792], [9.625, 7.966, 25.175], [5.688, 4.423, 21.337], [7.248, 4.466, 19.969], [5.621, 7.958, 23.597], [8.48, 2.712, 25.609], [9.627, 0.966, 25.174], [5.666, 6.211, 25.556], [2.877, 6.509, 20.145], [0.37, 4.468, 23.584], [5.501, 1.201, 21.553], [5.394, 3.589, 16.797], [9.194, 0.693, 20.248], [0.422, 2.719, 25.541], [2.96, 2.679, 20.25], [6.884, 2.711, 21.916], [4.368, 4.467, 25.178], [5.665, 9.715, 25.546], [3.847, 4.424, 17.667], [1.635, 6.293, 21.951], [2.904, 0.967, 23.779], [9.584, 2.823, 21.673], [4.369, 7.966, 25.178], [4.412, 6.02, 21.364], [7.073, 9.827, 12.218], [0.273, 1.091, 21.436], [2.9, 4.471, 23.781], [0.421, 6.217, 25.542], [0.732, 3.643, 17.674], [0.375, 0.972, 23.583], [4.37, 0.966, 25.176], [1.948, 4.607, 20.005], [1.632, 2.713, 21.908], [8.152, 0.965, 23.789], [7.693, 9.796, 19.897], [3.223, 2.718, 25.592], [3.223, 6.22, 25.597], [1.179, 9.74, 21.886], [7.747, 2.488, 17.996], [2.721, 9.842, 19.392], [8.212, 6.466, 19.802], [3.446, 8.753, 13.515], [7.833, 9.217, 14.893], [10.44, 2.262, 14.459], [0.735, 4.116, 13.514], [8.844, 7.262, 17.729], [3.972, 10.271, 17.594], [1.595, 7.537, 12.866], [2.637, 2.869, 18.165], [7.527, 3.891, 16.393], [3.361, 3.7, 11.531], [9.648, 4.823, 16.906], [1.529, 1.136, 19.887], [6.9, 8.297, 16.553], [6.602, 7.95, 19.78], [7.574, 3.974, 12.531], [7.236, 0.764, 14.175], [6.716, 1.175, 19.955], [8.399, 8.298, 13.078], [1.534, 5.802, 14.513], [3.778, 6.261, 18.401], [9.752, 6.048, 21.2], [10.234, 6.818, 15.264], [7.658, 6.098, 15.872], [5.747, 1.379, 17.938], [1.353, 3.369, 11.447], [9.375, 0.448, 13.404]]}, "structure_after_r2SCAN": {"cell_angstrom": [10.5, 10.5, 31.0], "elements": "O Si Si O O Si Si O O Si O O O O O O Si Si O O O O O Si O O O O O Si O O Si Si Si O O O O O Si O Si O O Si O Si O O O O O O Si Si Si O Si O Si O O O O O Si Si Si O O O O O O O Hf O O Hf Hf O Hf O Hf O O Hf O O O Hf O O Hf O Hf O O Hf O O O O Hf O O O Hf Hf O O O Hf O Hf O Hf O O O Hf O Hf O Hf O O O Hf O O Hf O O Hf O Hf O O O Hf O O O O Sm Sm Sm O Sm O O O O O Sm O O O Sm O Sm Sm O Sm Sm O O O O Sm Sm O", "tags": "011101101001001000001100111100000101100011010011010001100011010011011000122121121211212112122221111211222212211222212111211221121211122122112122111111111111111111111111111111", "positions_angstrom": [[3.617, 1.126, 7.525], [10.257, 0.49, 12.016], [6.732, 0.728, 11.155], [7.392, 0.589, 9.696], [2.63, 7.328, 5.698], [9.247, 7.156, 16.221], [3.683, 0.259, 10.721], [6.095, 4.151, 5.935], [4.253, 6.771, 13.811], [1.507, 3.139, 6.321], [9.418, 0.23, 6.152], [1.681, 8.082, 10.096], [2.141, 4.634, 6.082], [0.182, 6.115, 6.144], [5.897, 3.269, 10.427], [10.441, 2.784, 5.988], [6.279, 2.517, 6.125], [1.749, 6.162, 6.474], [7.219, 9.412, 7.004], [8.988, 1.961, 8.075], [3.047, 10.35, 12.096], [-0.011, 9.406, 11.729], [2.459, 2.173, 5.424], [8.832, 9.543, 7.104], [5.399, 5.167, 11.868], [3.899, 9.364, 9.887], [6.982, 6.63, 13.157], [4.664, 9.274, 15.486], [9.32, 8.074, 6.708], [2.61, 7.685, 8.794], [4.846, 8.746, 6.465], [6.202, 2.205, 7.724], [6.778, 5.261, 6.926], [5.412, 6.566, 12.722], [9.443, 6.507, 7.08], [9.877, 1.167, 10.534], [8.985, 4.588, 10.699], [1.699, 2.822, 7.916], [9.465, 6.393, 8.711], [7.808, 2.2, 5.674], [4.018, 10.75, 15.837], [5.085, 7.719, 11.546], [3.26, 8.761, 6.241], [2.622, 10.712, 15.041], [5.09, 1.649, 5.409], [9.194, 1.832, 6.45], [2.765, 1.41, 9.915], [0.753, 7.99, 11.399], [9.324, 9.931, 8.603], [0.956, 5.222, 10.205], [3.969, 6.852, 9.107], [2.619, 8.9, 7.719], [6.53, 4.688, 8.425], [9.917, 7.045, 11.241], [4.892, 3.581, 11.786], [3.077, 2.262, 8.552], [6.088, 8.315, 7.371], [6.265, 6.781, 6.881], [9.949, 5.756, 10.138], [0.921, 1.459, 12.508], [3.602, 1.123, 5.894], [5.639, 2.961, 13.063], [8.343, 5.433, 6.581], [1.749, 6.509, 8.082], [7.576, 1.897, 11.884], [5.138, 0.929, 10.875], [5.746, 3.326, 8.802], [8.911, 0.842, 9.254], [4.797, 8.005, 9.996], [5.972, 8.356, 9.004], [3.092, 10.142, 5.391], [4.138, 3.494, 8.652], [4.709, 4.709, 19.252], [0.552, 8.826, 23.243], [0.601, 10.577, 25.198], [4.472, 3.69, 21.518], [1.967, 10.576, 23.723], [3.977, 9.201, 20.27], [0.334, 3.016, 16.539], [7.216, 3.569, 23.741], [0.428, 8.718, 21.116], [5.804, 1.824, 23.253], [8.352, 3.526, 19.697], [4.179, 1.744, 19.839], [9.808, 5.32, 24.833], [7.15, 10.794, 17.711], [8.66, 10.573, 25.263], [0.491, 5.306, 21.026], [9.999, 4.866, 19.091], [8.327, 5.319, 23.454], [6.993, 7.06, 21.6], [7.216, 7.07, 23.741], [3.402, 10.574, 25.257], [8.662, 7.073, 25.263], [1.967, 3.575, 23.72], [6.651, 10.564, 21.435], [5.703, 8.62, 21.108], [8.364, 3.1, 14.378], [5.207, 1.34, 15.512], [7.219, 10.571, 23.737], [1.507, 8.626, 19.417], [2.232, 5.553, 16.28], [5.846, 3.569, 25.214], [5.8, 5.318, 23.255], [1.966, 7.076, 23.723], [3.082, 8.826, 23.439], [9.262, 9.352, 20.249], [8.33, 8.821, 23.45], [9.806, 8.822, 24.833], [5.8, 5.272, 21.034], [7.28, 5.25, 19.647], [5.802, 8.814, 23.254], [8.66, 3.569, 25.266], [9.808, 1.822, 24.832], [5.846, 7.067, 25.214], [3.06, 7.334, 19.772], [0.55, 5.324, 23.241], [5.613, 2.027, 21.23], [5.545, 4.278, 16.501], [9.284, 1.541, 19.977], [0.603, 3.575, 25.198], [3.11, 3.545, 19.948], [7.031, 3.535, 21.596], [4.549, 5.323, 24.835], [5.845, 10.571, 25.204], [4.04, 5.229, 17.312], [1.817, 7.102, 21.594], [3.084, 1.823, 23.437], [9.74, 3.702, 21.309], [4.549, 8.822, 24.835], [4.548, 6.864, 21.049], [6.852, 10.002, 12.211], [0.369, 1.985, 21.125], [3.08, 5.328, 23.439], [0.602, 7.073, 25.199], [0.91, 4.508, 17.537], [0.555, 1.829, 23.241], [4.55, 1.822, 24.834], [2.007, 5.42, 19.566], [1.78, 3.61, 21.598], [8.333, 1.821, 23.446], [7.818, 10.637, 19.56], [3.403, 3.574, 25.25], [3.403, 7.076, 25.254], [1.35, 10.61, 21.474], [7.902, 3.218, 17.76], [2.609, 10.67, 19.187], [8.447, 7.178, 19.446], [3.28, 8.916, 13.66], [7.499, 9.596, 14.958], [10.556, 2.21, 14.508], [0.546, 4.118, 13.369], [9.296, 8.088, 17.519], [3.936, 10.92, 17.455], [1.574, 7.583, 12.747], [2.896, 3.641, 17.855], [7.767, 4.494, 16.065], [3.34, 3.491, 11.642], [9.995, 5.655, 16.354], [1.516, 2.176, 19.526], [6.496, 8.825, 16.72], [6.743, 8.742, 19.381], [7.612, 4.13, 12.317], [6.996, 1.167, 14.025], [6.8, 1.998, 19.656], [8.342, 8.568, 13.25], [1.116, 5.958, 14.342], [4.036, 7.101, 18.05], [9.863, 6.93, 21.091], [9.855, 7.594, 14.775], [7.632, 6.786, 16.171], [5.628, 2.152, 17.645], [1.246, 3.339, 11.25], [9.292, 0.434, 13.331]]}, "notes_on_the_results": {"known_limit": "Where our DFT code holds a lanthanide's 4f shell in the core, it uses pslibrary's PAW files with an added f projector. That projector was set by agreement with VASP, so a repeat in VASP isn't wholly independent. "}, "run_times": ["melt and quench of 2 cells with the learned potential PET-MAD, 64 runs (174 atoms): 2,109 to 6,602 s each on 4 vCPUs (AMD EPYC, Intel Xeon).", "r²SCAN relaxation in our DFT code, 126 runs (174 atoms): 210 to 1,578 s each on 16 vCPUs (AMD EPYC, Intel Xeon).", "HSE06 single point in our DFT code, 4 runs (174 atoms): 785 to 1,140 s each on 16 vCPUs (AMD EPYC, Intel Xeon)."]}